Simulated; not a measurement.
{"formula": "Ca2RhAl3", "space_group": "R-3m", "property": "plasma frequency and Fermi velocity", "method": {"name": "r²SCAN", "program": "The DFT code and BoltzTraP2 26.3.1", "known_error": "In our tests on 28 metals, its plasma frequencies missed the measured ones by 13% in the median and were mostly too high, most of all in the magnets Fe and FeSn, at 1.7 and 2.6 times the measured."}, "notes": ["BoltzTraP2 interpolated the bands from 489 irreducible k-points. The sums over the Fermi surface are at 300 K, without spin–orbit coupling. The plasma frequency is Drude's, unscreened. All electrons are taken to have one mean free path λ, which isn't calculated. Correlations that make electrons heavier are left out."], "values": {"plasma_frequency_eV": 4.44, "rms_fermi_velocity_1e5_m_per_s": 5.75, "resistivity_times_mean_free_path_1e-16_ohm_m2": 15.5, "lowest_plasma_frequency_eV": 4.42, "highest_plasma_frequency_eV": 4.48, "resistivity_times_mean_free_path_along_best_axis_1e-16_ohm_m2": 15.4, "resistivity_times_mean_free_path_along_worst_axis_1e-16_ohm_m2": 15.9}, "structure": {"cell": {"a": 5.51, "c": 13.408}, "sites": [["Ca", "6c", 0, 0, 0.3728], ["Rh", "3a", 0, 0, 0], ["Al", "9d", 0.5, 0, 0.5]], "relaxed_in": "r²SCAN", "starting_structure": "a calculated one from the Alexandria database"}, "ground_state": {"method": "r²SCAN", "program": "dft", "energy_above_hull_meV_per_atom": 59, "magnetic_order": "none"}, "notes_on_the_results": {"notes": ["The plasma frequency is 4.42 eV in the ab plane and 4.48 along c, with a root mean square of 4.44. On their own k-mesh, these sums have 0.45 states per eV and atom at the Fermi level.", "The resistivity times λ is 15.4 × 10⁻¹⁶ Ω m² in the ab plane and 15.9 along c, with a harmonic mean of 15.5.", "The remaining notes are on the crystal's structure and ground state.", "Another structure of this formula, one from OQMD in space group P6_3/mmc, lies 59 meV per atom below the crystal."]}, "run_times": {"this_property": ["r²SCAN single point with band energies, 2 runs (6 atoms, 7×7×7 k-mesh): 11 s (bands at 77 k-points) and 11 s (bands at 189 k-points) on 4 vCPUs (Intel Xeon).", "r²SCAN single point with band energies, 3 runs (6 atoms, 7×7×7 k-mesh): from 5 s to 8 s (both of those: bands at 320 k-points) on 16 vCPUs (AMD EPYC), summing to 18 s.", "BoltzTraP2, band interpolation and Boltzmann transport, 3 runs (6 atoms, 4 bands): from 8 s (77 irreducible k-points) to 8 s (489 irreducible k-points) on 4 vCPUs (AMD EPYC), summing to 24 s.", "Together these used 7.9 vCPU-minutes."]}}